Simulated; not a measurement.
{"formula": "Na7Al(CO3)2(HCO3)2F4", "space_group": "P-1", "property": "quasiparticle band gap", "method": {"name": "G₀W₀ from r²SCAN, without phonons or spin–orbit coupling", "program": "dft", "known_error": "In our tests on 11 crystals to which it gave over 7 eV, G₀W₀ from r²SCAN missed the measured band gap by 0.45 eV on average and by up to 0.9, and was too wide in all five oxides and too narrow in three of four fluorides."}, "notes": ["Excitons absorb light below this gap: by some tens of meV in a covalent semiconductor, by up to several tenths of an eV in an oxide, and by 1 to 4 eV where molecular ions or separate groups, such as NO₂⁻ or VO₄³⁻, hold them.", "The DFT code gives the quasiparticle levels, and our own scripts extrapolate them in plane waves and k-points and interpolate them onto a denser mesh of k-points.", "Coordinates of k are in the reciprocal axes of the conventional cell."], "caution": "Some of these results are doubtful; see the notes after them.", "values": {"band_gap_eV": 9.18, "gap_type": "indirect, but nearly direct", "valence_top_at": "zone-boundary point k = (0.5, 0, 0)", "conduction_bottom_at": "Γ", "least_direct_gap_eV": 9.2, "least_direct_gap_at": "Γ", "numerical_error_eV": 0.12, "quasiparticle_weight_at_valence_top": 0.82, "quasiparticle_weight_at_conduction_bottom": 0.89, "gap_between_the_same_states_in_r²SCAN_eV": 5.77, "gap_between_the_same_states_with_bare_exchange_eV": 15.8}, "structure": {"cell": {"a": 6.418, "b": 6.602, "c": 8.791, "alpha": 80.32, "beta": 82.55, "gamma": 61.93}, "sites": [["Na", "1a", 0, 0, 0], ["Na", "1c", 0, 0.5, 0], ["Na", "1d", 0.5, 0, 0], ["Na", "2i", 0.3414, 0.3849, 0.6418], ["Na", "2i", 0.3417, 0.8813, 0.6439], ["Al", "1e", 0.5, 0.5, 0], ["H", "2i", -0.0026, 0.7636, 0.5075], ["C", "2i", 0.1754, 0.1126, 0.2998], ["C", "2i", 0.1845, 0.6119, 0.2851], ["O", "2i", 0.0291, 0.7662, 0.6184], ["O", "2i", 0.0273, 0.2591, 0.6615], ["O", "2i", 0.16, 0.132, 0.1568], ["O", "2i", 0.2164, 0.6082, 0.1354], ["O", "2i", 0.3534, 0.4946, 0.3733], ["O", "2i", 0.3596, 0.9929, 0.3732], ["F", "2i", 0.3596, 0.3921, 0.8916], ["F", "2i", 0.3661, 0.7864, 0.8935]], "relaxed_in": "r²SCAN", "starting_structure": "a measured one from the Crystallography Open Database"}, "ground_state": {"method": "r²SCAN", "program": "dft", "energy_above_hull_meV_per_atom": 0, "band_gap_eV": 5.77, "magnetic_order": "none"}, "notes_on_the_results": {"notes": ["Other k-points, in another valley or along a flat band, lie so near an edge in energy that whether the gap is direct is too close to tell. Taken at face value, the valence band is 0.01 eV lower at the zone-boundary point k = (0, 0.5, 0) than at the zone-boundary point k = (0.5, 0, 0).", "On 18 k-points, with the screening and the empty bands cut off at 100 eV, G₀W₀'s gap is an unconverged 8.40 eV. Extrapolating the mesh, from 8 and 18 points, changes that by 0.00 eV. Extrapolating the basis, by runs with harder PAW files and cutoffs of up to 260 eV on a coarser mesh, and by a remainder that is fitted to higher cutoffs in small cells, changes it by +0.78 eV. An edge lies between the mesh's points, where the correction is interpolated. The numerical error is about ±0.12 eV, mostly from the basis.", "Leaving out phonons usually makes so wide a gap wider than the real one, but G₀W₀ itself can fall short here, and the two errors then partly cancel: against measured gaps with the phonons' narrowing removed, G₀W₀ from r²SCAN was 0.3 eV too narrow in MgO and 0.9 in LiF."]}, "run_times": {"this_property": ["G₀W₀@r²SCAN quasiparticle energies with their ground state, 3 runs (30 atoms): from 56 s (4 k-points, 827 bands, 100 eV screening cutoff) to 1.9 min (4 k-points, 886 bands, 105 eV screening cutoff) on 4 vCPUs (Intel Xeon), summing to 3.9 min.", "G₀W₀@r²SCAN quasiparticle energies with their ground state, 2 runs (30 atoms): 35 s (18 k-points, 827 bands, 100 eV screening cutoff) and 67 s (4 k-points, 1,653 bands, 165 eV screening cutoff) on 16 vCPUs (Intel Xeon).", "G₀W₀@r²SCAN quasiparticle energies with their ground state (30 atoms, 4 k-points, 3,175 bands, 260 eV screening cutoff): 2.3 min on 60 vCPUs (Intel Xeon).", "r²SCAN single point with band energies (30 atoms, 32 k-points, bands at 10 k-points): 10 s on 16 vCPUs (Intel Xeon).", "Together these used 3.1 vCPU-hours."]}}